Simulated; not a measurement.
{"film": "amorphous In–Ga oxide (In:Ga = 1:2)", "defect": "one H in an oxygen vacancy", "series": "Single H atoms in oxygen vacancies in amorphous In–Ga oxide (In:Ga = 1:2), from site to site", "method": "Plane-wave PAW DFT in our DFT code, at the one k-point (¼, ¼, ¼) and at the film's own fixed lattice. r²SCAN found the structures, with the middle of a smooth cutoff at 330 eV in the searches and then at 540 eV. HSE06, DD-PBE0 and HISS are single points at those structures, at 510 eV. DD-PBE0 has 1/ε∞ = 0.284 of exact exchange, by the film's calculated ε∞, and HISS is a double range-separated hybrid. An even number of electrons was relaxed without spin, and then tested for a lower magnetic state in r²SCAN, but in the hybrids only at saddles with a narrow gap. \"HSE06, relaxed\" is no single point, but has each structure converged again in HSE06. At each charge DFT relaxed starting structures about the site, and for a full shell that stayed there a learned potential proposed more. The lowest form at the site was taken, which needn't be the lowest in the cell. Where hops were searched, it then settled, step by step, into any lower minimum that it reaches with its electrons kept, either over less than 0.2 eV or, if that minimum is no hop away, by a way no higher than its lowest hop. Values are for the settled form unless they say otherwise. Only forms with the H on metal were searched, and a hydroxyl beside trapped electrons may lie lower. Further electrons count as the defect's if a metal within 4.2 Å of the H has a good share of them, so their trap may be a new bond beside it. Some starts at −1 moved metals or an O by 1 to 3 Å to make room for one, and how fast such a form arises is unknown. The learned potential followed up only the first round of those starts, and only where that gave a new or lower form. A formation energy has the Fermi level at the conduction edge, counts O from ½O₂ and H from ½H₂ at rest, and has Kumagai and Oba's correction for a charge's images. A level (q/q′) is the Fermi level at which those charges tie. Levels are counted from the same method's conduction edge in the perfect cell, with its atoms at rest, so a negative one is in the gap and a positive one in the band. That edge is at Γ, from a 2×2×2 mesh. Electrons that spread over more than a quarter of the atoms are the band's, and give no value. Atoms' shares and charges, lengths and harmonic wavenumbers are r²SCAN's. A free energy adds the ideal gas and three modes for each atom that comes or goes, and no other change in the film's vibrations or edges. To see whether the glass itself had relaxed, each full shell's form was undone, with any missing O put back in the best of up to 25 holes. A form one hop away wasn't, and may include such a gain. It's the end of one of the lowest few hops, and others may end lower. In, Ga and Zn count as bonded to O within 2.65, 2.35 and 2.5 Å, and to H within 2.45, 2.2 and 2.25. A bond to O is broken or made if it passes that by 0.15 Å on both sides. Coordinates are in Å from the O, the vacant site, the H or the middle of two H.", "film's_making": "The film is modelled by 8 cubic, periodic and stoichiometric cells of 180 atoms, with no surface and no hydrogen of their own. A learned potential cooled each from a melt, at 10 K/ps from 1,900 to 700 K, at no pressure. r²SCAN relaxed the cells to zero pressure, though a cube keeps a shear stress of about 1 GPa, and aged them: it put a vacancy (neutral, and +2) or a proton at each O, or a hydride beside each metal atom, relaxed, undid that and relaxed again, and kept any form that was over 0.04 eV lower with no O–O or metal–metal bond. A wider search can still find lower ones. A sputtered or ALD film isn't made so, and its structure may differ.", "known_errors": "At 34 sites r²SCAN's search was repeated with twice the effort and another seed. Of their 60 forms, 49 kept their energy within 0.05 eV. Seven came out lower, by up to 0.4 eV (about 30% of r²SCAN's gap), and four higher, by up to 0.75. Forms in five compositions were relaxed again in cells eight times as large, in r²SCAN at the lower cutoff and with no new search. Some bare vacancies then gave their electrons to the band, and fell by 0.4 to 1.5 eV (30% of r²SCAN's gap or more), so the small cell can hold forms that a film wouldn't. They were all three neutral ones whose filled level lay within 0.3 eV of the conduction edge, three of 13 from there to 0.7, and seven of nine at +1 within 0.6, but none of 13 deeper forms. With electrons kept at the defect, 39 levels moved by 0.05 eV (root mean square; 4% of that gap), and 81 formation energies by 0.06, but 20 others, in which more than five atoms move over 0.5 Å, by 0.18 (15%). At the same structures, 16 r²SCAN levels differed in VASP by 0.04 eV, and 40 formation energies by 0.07 (root mean squares; 3 and 5% of the gap). From each method's conduction edge, 29 levels lay on average 0.57 eV higher in r²SCAN than in the RPA with G₀W₀'s edge, and 0.40 higher in HSE06 (19 and 14% of G₀W₀'s gap). DD-PBE0's and HISS's differed from the RPA's by 2 and 5% of it (root mean squares), though their gaps are 17% wider. Those tests were made before starts that rearrange the film were added at −1. With about twice the starts, that form's energy then stayed within 0.05 eV at 11 of 16 sites, fell at two, by up to 0.7 eV (about half of r²SCAN's gap), and rose at three, by up to 0.5. In cells eight times as large, 20 forms with two electrons trapped beside one H were relaxed again too. Five of the nine whose filled level lay over r²SCAN's conduction edge or within 0.3 eV of it gave them to the band, but none of 11 deeper ones. With their electrons kept, their levels moved by 0.05 eV (root mean square; 3% of r²SCAN's gap). ", "lab_check": "We found no measured thermodynamic level or formation energy of this defect in an amorphous film, so those and their trends with composition are unchecked. In crystalline ZnO, r²SCAN makes H on an O site a shallow donor, as is observed. Five of hydrogen's harmonic wavenumbers in crystalline ZnO and In₂O₃ were 5.3% from measured ones in r²SCAN (root mean square, with the stretches' anharmonicity taken out), which just misses our bar of 5%. This defect's two were 8% low and 5% high. HSE06's gap of amorphous InGaZnO₄ is 21% under measured ones, and DD-PBE0's and HISS's are 8 to 9% over.", "cell": {"atoms": "In24 Ga48 O108", "side_Å": 13.1, "film's_density_g/cm³": 5.82}, "site": "cell 4, site 116 (InGa2), an O that was chosen at random, apart from its cell's others", "that_O_in_the_perfect_film": {"its_metals_(and_how_many_O_each_has)": "Ga at 1.84 Å (4 O), Ga at 1.99 Å (5 O), In at 2.09 Å (5 O)", "Bader_charge_e": -1.31, "electron's_potential_energy_over_the_mean_at_O_eV": -0.02, "atoms_within_3.5_Å_xyz": "O 0.00 0.00 0.00; Ga 1.24 1.33 0.26; Ga 0.38 -0.84 1.77; In -0.78 -0.15 -1.93; O 1.76 0.48 1.88; O -0.18 -2.52 1.08; O 2.60 1.17 -1.00; O 0.38 1.51 -2.61; O -2.68 -1.64 -0.07; In 0.74 -2.99 -0.76; O 0.74 2.98 0.81; O 2.60 -1.93 0.05; O -0.88 -2.39 -2.06; O -0.86 -0.62 3.11; O 1.88 -0.75 -2.65; O -2.74 0.48 -2.08"}, "cell's_gap_eV": {"r²SCAN": 1.86, "HSE06": 2.96, "DD-PBE0": 4.0, "HISS": 3.95, "HSE06, relaxed": 3.01}, "calculated_static_permittivity_in_the_correction": 12.8, "charges": [{"charge": "+1", "starting_structures": "28", "hydrogen_is": "H on metal", "hydrogen": [{"nearest_O_Å": 2.704, "its_metals": "Ga at 1.66 Å (3 O), In at 1.95 Å (4 O)", "Bader_charge_e": -0.45}], "from_the_chosen_site_Å": 0.44, "film's_change": {"furthest_move": "O by 0.47 Å", "bonds_broken": "2 In–O"}, "atoms_within_3.5_Å_xyz": "H 0.00 0.00 0.00; Ga 1.24 0.98 0.52; In -0.65 -0.41 -1.80; O 1.75 0.00 2.06; O 0.52 1.25 -2.41; Ga 0.53 -1.31 2.45; O 2.65 0.82 -0.67; O -0.03 -2.62 1.27; O 0.82 2.62 1.10; O -2.54 -1.87 0.20; O -2.60 0.21 -1.82; O -0.73 -2.63 -1.79; O 1.96 -1.04 -2.39; O -1.07 -0.79 3.11; In 0.89 -3.29 -0.46", "H's_wavenumbers_cm⁻¹": [1581, 979, 591], "formation_energy_eV": {"r²SCAN": 3.47, "HSE06": 3.42, "DD-PBE0": 3.87, "HISS": 3.94, "HSE06, relaxed": 3.44}, "of_which_the_images'_correction_in_r²SCAN_eV": 0.12, "a_lower_form_one_hop_away": {"hop": "from H on metal to a hydroxyl", "barrier_in_r²SCAN_eV": 1.13, "formation_energy_eV": {"r²SCAN": 2.99, "HSE06": 2.94, "DD-PBE0": 3.42, "HISS": 3.62, "HSE06, relaxed": 2.96}}, "to_add_for_a_free_energy_eV": {"for its O, against 0.2 bar of O₂": {"100 °C": -0.39}, "for its H, against 0.05 bar of H₂": {"100 °C": 0.31, "250 °C": 0.43}, "note": "Those two gases can't be in equilibrium together. In H₂, water sets a far lower potential for O, which wasn't calculated."}}, {"charge": "0", "starting_structures": "11, of which 8 gave electrons to the conduction band", "hydrogen_is": "H on metal", "hydrogen": [{"nearest_O_Å": 2.692, "its_metals": "Ga at 1.58 Å (3 O)", "Bader_charge_e": -0.42}], "trapped_electrons": {"of_the_highest_filled_level": "In with 4 O has 29% (and gains 0.48 e), In with 5 O has 7% (and gains 0.10 e)", "closest_of_those_metals": "In–In at 3.26 Å, against 3.43 in the perfect film"}, "from_the_chosen_site_Å": 1.11, "film's_change": {"furthest_move": "Ga by 0.71 Å", "move_over_0.5_Å": "2 Ga", "bonds_broken": "1 In–O and 1 Ga–O", "bonds_made": "1 Ga–O"}, "trapped_electrons'_Kohn–Sham_level_eV": {"r²SCAN": -0.15, "HSE06": -0.65, "DD-PBE0": -1.55, "HISS": -1.17, "HSE06, relaxed": -0.72}, "formation_energy_eV": {"r²SCAN": 4.66, "HSE06": 4.48, "DD-PBE0": 4.53, "HISS": 4.77, "HSE06, relaxed": 4.47}}, {"charge": "−1", "starting_structures": "72, of which 26 gave electrons to the conduction band, 4 trapped their charge elsewhere in the film and 3 went to another place or bonding", "hydrogen_is": "H on metal", "hydrogen": [{"nearest_O_Å": 2.733, "its_metals": "Ga at 1.57 Å (3 O), In at 2.18 Å (3 O)", "Bader_charge_e": -0.43}], "trapped_electrons": {"of_the_highest_filled_level": "In with 3 O has 23% (and gains 0.73 e), In with 4 O has 14% (and gains 0.38 e)", "closest_of_those_metals": "In–In at 2.87 Å, against 3.43 in the perfect film"}, "from_the_chosen_site_Å": 0.76, "film's_change": {"furthest_move": "O by 0.91 Å", "move_over_0.5_Å": "2 O", "bonds_broken": "3 In–O"}, "atoms_within_3.5_Å_xyz": "H 0.00 0.00 0.00; Ga 1.39 0.65 0.33; In -0.32 -0.96 -1.93; O 1.97 -0.34 1.87; O 1.09 2.35 0.91; Ga 0.73 -1.67 2.21; O 0.73 0.80 -2.69; O 2.83 0.44 -0.83; O -2.30 -0.22 -2.08; O -0.89 -1.14 2.84; O -0.96 2.74 -1.32; O 0.16 -3.05 1.10; O -2.33 -2.37 -0.13", "H's_wavenumbers_cm⁻¹": [1852, 770, 623], "trapped_electrons'_Kohn–Sham_level_eV": {"r²SCAN": -0.24, "HSE06": -0.82, "DD-PBE0": -1.72, "HISS": -1.33, "HSE06, relaxed": -0.89}, "formation_energy_eV": {"r²SCAN": 4.39, "HSE06": 3.88, "DD-PBE0": 3.5, "HISS": 3.82, "HSE06, relaxed": 3.83}, "of_which_the_images'_correction_in_r²SCAN_eV": 0.1, "to_add_for_a_free_energy_eV": {"for its O, against 0.2 bar of O₂": {"100 °C": -0.39}, "for its H, against 0.05 bar of H₂": {"100 °C": 0.32}, "note": "Those two gases can't be in equilibrium together. In H₂, water sets a far lower potential for O, which wasn't calculated."}}], "level_(+1/−1)_from_the_conduction_edge_eV": {"r²SCAN": 0.46, "HSE06": 0.23, "DD-PBE0": -0.19, "HISS": -0.06, "HSE06, relaxed": 0.2}, "that_level_with_the_lower_forms_one_hop_away_eV": {"r²SCAN": 0.7, "HSE06": 0.47, "DD-PBE0": 0.04, "HISS": 0.1, "HSE06, relaxed": 0.44}, "stable_charge_at_the_conduction_edge,_before_any_hop": {"r²SCAN": "+1", "HSE06": "+1", "DD-PBE0": "−1", "HISS": "−1", "HSE06, relaxed": "+1"}, "those_methods_agree_on_it": false, "formation_energy_of_this_site's_vacancy_with_no_H,_before_any_settling_elsewhere,_by_charge_eV": {"+2": {"r²SCAN": 3.97, "HSE06": 4.15, "DD-PBE0": 5.1, "HISS": 5.34, "HSE06, relaxed": 4.2}, "0": {"r²SCAN": 3.6, "HSE06": 3.31, "DD-PBE0": 3.36, "HISS": 3.61, "HSE06, relaxed": 3.3}}, "energy_of_filling_it_from_H₂,_for_each_H,_with_electrons_at_the_conduction_edge_eV": {"from charge 0 to +1": {"r²SCAN": -0.13, "HSE06": 0.11, "DD-PBE0": 0.51, "HISS": 0.33, "HSE06, relaxed": 0.14}, "from charge +2 to +1": {"r²SCAN": -0.51, "HSE06": -0.72, "DD-PBE0": -1.22, "HISS": -1.4, "HSE06, relaxed": -0.76}}, "notes": ["At charge 0, in r²SCAN, the highest filled level lies over the conduction edge or within 0.6 eV of it, so in a larger cell the band may take its electrons.", "At charge −1, in r²SCAN, the highest filled level lies over the conduction edge or within 0.3 eV of it, so in a larger cell the band may take its electrons.", "In DD-PBE0 and HISS, the other charge is the stable one after that hop."], "note_on_the_runs": "A run of rough relaxations has up to four, with the time of all and the steps of the longest.", "run_times": ["rough r²SCAN relaxations of a search, in our DFT code, 12 runs (180 atoms): 47 to 597 s each on 8 vCPUs (AMD EPYC, Intel Xeon).", "relaxations with a learned potential, and not DFT, 2 runs (180 atoms): 8 s each on one shared H100.", "rough r²SCAN relaxations of a search, in our DFT code, 29 runs (180 atoms): 121 to 1,802 s each on 4 vCPUs (AMD EPYC, Intel Xeon).", "r²SCAN relaxation and single point, in our DFT code, 3 runs (180 atoms): 322 to 1,241 s each on 8 vCPUs (AMD EPYC, Intel Xeon).", "single points in HSE06, DD-PBE0, HISS, with the search for lower states, in our DFT code, 2 runs (180 atoms): 45 to 99 s each on one H100.", "HSE06 relaxation and single point, in our DFT code, 2 runs (180 atoms): 27 to 47 s each on one H100.", "r²SCAN force constants by finite differences, in our DFT code, 3 runs (180 atoms): 229 to 580 s each on 8 vCPUs (AMD EPYC, Intel Xeon).", "single points in HSE06, DD-PBE0, HISS, with the search for lower states, in our DFT code (180 atoms): 943 s on 16 vCPUs (AMD EPYC).", "HSE06 relaxation and single point, in our DFT code (180 atoms): 402 s on 16 vCPUs (AMD EPYC).", "the molecule O₂ in each method, in our DFT code (2 atoms): 44 s on one H200.", "the molecule H₂ in each method, in our DFT code (2 atoms): 43 s on one H200.", "rough r²SCAN relaxations of a search, in our DFT code (180 atoms): 8 s on one H200.", "r²SCAN relaxation and single point, in our DFT code (180 atoms): 12 s on one H200.", "single points in HSE06, DD-PBE0, HISS, with the search for lower states, in our DFT code (180 atoms): 38 s on one H200.", "HSE06 relaxation and single point, in our DFT code (180 atoms): 19 s on one H200.", "single points in r²SCAN, HSE06, DD-PBE0, HISS, with the search for lower states, in our DFT code (180 atoms): 125 s on one H200.", "single points in HSE06, with the search for lower states, in our DFT code (180 atoms): 38 s on one H200."]}